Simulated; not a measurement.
{"formula": "GeSb2Te4", "space_group": "R3m", "property": "point defect", "of": {"defect": "Te on Ge's site"}, "method": {"name": "HSE06 supercell at one k-point, with the atoms held where r²SCAN+rVV10 left them after a search in PBEsol, and corrected for its size", "program": "VASP 6.6.1, with our DFT code for the band gap and the permittivities, our DFT code for the step to the valence-band top, and pydefect 0.10.1 for the correction", "known_error": "This sort of defect wasn't checked systematically, but donors' levels deeper than 0.1 eV were 0.3 eV from measured ones on average, and anion vacancies' 0.5 eV. Any check of this hybrid's levels against measurement, here or in the notes, used r²SCAN's step from the supercell's highest filled level to the valence-band top. None was repeated with the hybrid's own step, which is used here. That step is calculated in our DFT code, and is taken to be the same in VASP. At its one k-point the perfect supercell has relaxed to a structure that differs by 0.06 Å (root mean square) from the crystal's own cell. The band edges are that cell's, and the supercell's may differ, so the levels' places in the gap are less sure."}, "notes": ["Charges from +2 to 0 were calculated, in a supercell of 49 atoms whose images lie 11.2 Å apart. There, at one mean-value k-point, away from Γ, VASP relaxed twelve defect structures with PBEsol, and then, with r²SCAN+rVV10, the best at each charge that the defect held. A relaxation stops, often at its first step in the second functional, once it is predicted to gain under 4 meV more in the first or 8 meV in the second, and that gain is counted. One that runs out of steps may have up to 50 meV left. The size correction (after Kumagai and Oba) uses a static permittivity of 23 to 141 by axis, from our DFT code's perturbation theory with r²SCAN. That functional gives this crystal a direct gap of only 0.33 eV, so the permittivity is a rough one, from a coarse k-mesh that avoids the points of high symmetry.", "Only the nearest neighbours are listed, so longer bonds may be left out.", "The remaining notes are on the crystal's structure and ground state.", "Without spin–orbit coupling, a narrow gap in r²SCAN+rVV10 of a compound of Sb, Te, Hg or Tl can be too wide as well as too narrow.", "With spin–orbit coupling a gap in r²SCAN+rVV10 is usually too narrow, so it needn't be nearer the real one than the gap without."], "caution": "Some of these results are doubtful; see the notes after them.", "structure": {"cell": {"a": 4.223, "c": 42.779}, "sites": [["Ge", "3a", 0, 0, 0], ["Sb", "3a", 0, 0, 0.2422], ["Sb", "3a", 0, 0, 0.4816], ["Te", "3a", 0, 0, 0.1081], ["Te", "3a", 0, 0, 0.3663], ["Te", "3a", 0, 0, 0.6164], ["Te", "3a", 0, 0, 0.8624]], "relaxed_in": "r²SCAN+rVV10", "starting_structure": "a calculated one from the Materials Project"}, "values": {"host_band_gap_eV": 0.4, "stable_charges": [0], "further_charges_may_be_stable": true, "transition_levels": []}, "ground_state": {"method": "r²SCAN+rVV10", "program": "our DFT code", "energy_above_hull_meV_per_atom": 17, "magnetic_order": "none"}, "notes_on_the_results": {"notes": ["VASP then ran HSE06 on three of the defect's structures and on the perfect cell, with the atoms held. Those are the states that were stable in r²SCAN or might become so, and the hybrid hasn't tested any other charge. The valence-band top is the perfect cell's highest level, moved by HSE06's own step from its k-point to the true top, and the gap of 0.4 eV is HSE06's by our DFT code. Spin–orbit coupling is left out, and may narrow that gap by up to a few tenths of an eV. The step from the perfect cell's highest filled level to the valence-band top is 0.42 eV, by two HSE06 runs in our DFT code on r²SCAN+rVV10's structures: the perfect supercell at its one k-point, and the crystal's own cell on a k-mesh. Having only one k-point shifts that level, usually downwards through the exact exchange, and counting the step from it cancels that error.", "The defect is neutral at every Fermi level, with no level found in the gap. No positive state was found to be stable in the gap (though the crossing (+2/0) lies only 0.06 eV inside the valence band). No negative state was found to be stable in the gap.", "Counting from the valence-band top, the study from r²SCAN+rVV10's energies, in the same gap, has no level in the gap.", "At a charge of 0, it has 3 Te at 2.93 to 2.98 Å, where Ge had 6 Te at 2.82 to 3.25 Å (of which 3 Te are now 3.88 to 4.15 Å away), and lies 1.0 Å off the site.", "No run was made at a negative charge, since the search stops where PBEsol shows no level of the defect's own for more electrons, so such a state isn't ruled out.", "The remaining notes are on the crystal's structure and ground state.", "The crystal's relaxation moved far from the starting structure.", "Another structure of this formula, one from Alexandria in space group R-3m, lies 9 meV per atom below the crystal."]}, "run_times": {"this_property": ["Our DFT code, r²SCAN single point, 2 runs (7 atoms): 5 s (49 k-points) and 11 s (196 k-points) on 4 vCPUs (AMD EPYC).", "Our DFT code, r²SCAN single point with band energies, 7 runs (7 atoms): from 9 s (100 k-points, bands at 4 k-points) to 18 s (121 k-points, bands at 88 k-points) on 4 vCPUs (AMD EPYC), summing to 84 s.", "Our DFT code, HSE06 single point with band energies, 2 runs (7 atoms, 100 k-points): 30 min (bands at 3 k-points) and 34 min (bands at 5 k-points) on 16 vCPUs (AMD EPYC).", "Our DFT code, r²SCAN DFPT permittivity and Born charges with their ground state (7 atoms, 49 k-points): 7.0 min on 4 vCPUs (AMD EPYC).", "Our DFT code, r²SCAN DFPT Γ-point phonons with their ground state (7 atoms, 49 k-points): 7.3 min on 16 vCPUs (AMD EPYC).", "pydefect, finite-size charge corrections, 11 runs: 2 to 4 s each on 4 vCPUs, summing to 30 s.", "Our DFT code, HSE06 single point of the perfect supercell for the step to the valence-band top (49 atoms, 1 k-point): 88 s on 16 vCPUs (Intel Xeon).", "Our DFT code, HSE06 single point with band edges for the step to the valence-band top (7 atoms, 98 k-points): 51 s on 16 vCPUs (Intel Xeon).", "Its runs, timed or not, include those on the perfect crystal, and the semilocal search for the defect's structures."]}}